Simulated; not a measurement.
{"material": "amorphous Si₅₆H₄₄ at 1.948 g/cm³", "family": "covalent amorphous films", "design": {"base": "Si", "second": "H", "second_percent": 44, "third": null, "third_percent": 0, "fourth": null, "fourth_percent": 0, "packing": 94}, "nominal_atomic_percent": {"H": 44.0, "Si": 56.0}, "method": "Learned potentials (NEPs) cooled 6 melts of about 146 atoms (starting temperature 2000 to 2300 K) at 17 to 280 K/ps, at the design's density. Of several coolings of each, the amorphous one of lowest energy was annealed by the learned potential PET-MAD. The amorphous ones were 6 from NEP89. r²SCAN+rVV10 then relaxed each glass's atoms at 0 K. Springs hindered gas molecules from forming while it was hot, and where there is Si they also hinder any O from bonding to C or H. The density is an input. So fast a quench leaves far more dangling bonds than a real film has, and the composition may really crystallise or unmix. VASP then calculated the cells in r²SCAN+rVV10 at one k-point, without spin. A learned potential proposes how the ions follow a strain or a field, and directions in which it slides are pinned. That can leave one cell's modulus a fifth too high. The moduli are Voigt's averages, an upper bound. Neighbours are counted within 0.4 Å of the sum of their covalent radii but not across four-membered rings, and their means are over the atoms other than hydrogen. The mean bond length averages each kind of bond's median, and leaves out bonds to hydrogen. The formation energy is from the elements' crystals and molecules, with no correction. The electrons' responses are plain r²SCAN's. The spectrum is of independent electrons on a finer mesh, with the empty bands raised by HSE06's shift. The index is at 633 nm, from ε∞ in a finite field, with that spectrum's dispersion.", "check_against_measurements": {"summary": "Against measurements on deposited films, at their measured densities, this method's mean error, and its root-mean-square error in a change, were: Young's modulus 15% high and 31% (9 cases, and 4 with no value); index 31% high and 76% (10 cases, and 7 with no value); dielectric constant κ 4% low and 23% (13 cases, and 1 with no value). Over amorphous materials of all sorts, they were 1% high and 2% for 50 bond lengths, and 1% high and 13% for 53 coordination numbers. The index did no better than predicting no change. No formation energy or thermal conductivity was compared.", "properties": {"Young's modulus": {"bar": "missed, with an error in a change of 31%, against a bar of 22% and 143% for predicting no change", "least_change_taken_as_resolved": "37%"}, "dielectric constant κ": {"bar": "missed, with an error in a change of 23%, against a bar of 15% and 40% for predicting no change", "least_change_taken_as_resolved": "27%"}, "mean bond length": {"bar": "missed, with an error in a change of 2.7% among films, against a bar of 2% and 22% for predicting no change", "least_change_taken_as_resolved": "4%"}, "mean coordination number": {"bar": "missed, with an error in a change of 13% (15% among films), against a bar of 10% and 69% for predicting no change", "least_change_taken_as_resolved": "17%"}}, "failed": {"refractive index": "an error in a change of 76%, against a bar of 3.5% and 18% for predicting no change"}}, "density_g_per_cm3": {"mean": 1.948, "standard_error": 0.0, "cells": 6}, "youngs_modulus_gpa": {"mean": 67.351, "standard_error": 1.358, "cells": 6}, "refractive_index": {"mean": 3.211, "standard_error": 0.038, "cells": 2}, "static_dielectric_constant": {"mean": 10.491, "standard_error": 0.036, "cells": 2}, "mean_coordination": {"mean": 3.986, "standard_error": 0.007, "cells": 6}, "mean_bond_length_angstrom": {"mean": 2.327, "standard_error": 0.002, "cells": 6}, "formation_energy_ev_per_atom": {"mean": 0.185, "standard_error": 0.003, "cells": 6}, "pressure_gpa": {"mean": 3.186, "standard_error": 0.218, "cells": 6}, "neighbours": {"H": {"Si": {"number": 1.013, "median_distance_angstrom": 1.488}}, "Si": {"H": {"number": 0.796, "median_distance_angstrom": 1.488}, "Si": {"number": 3.19, "median_distance_angstrom": 2.327}}}, "notes_on_the_results": {"remarks": ["Cell 2 gave no response to a field. Its gap in r²SCAN is under 0.25 eV, which is too narrow for a finite field.", "Cell 4 gave no response to a field. Its gap in r²SCAN is under 0.25 eV, which is too narrow for a finite field.", "HSE06's highest filled and lowest empty levels at Γ, which may be a defect's, lie 0.79, 0.34, 1.17, 0.19 eV apart in the cells. It puts the six levels on each side of the gap 0.41 eV further apart, on average, than r²SCAN does.", "The cells' own indices are 3.173, 3.249.", "These cells' mean spectrum absorbs at the index's wavelength (α is about 40,000 cm⁻¹), so that figure is the real part."]}, "run_times": ["melt and quenches on learned NEPs in LAMMPS, and an anneal on PET-MAD-S 1.6, 6 runs (145 to 146 atoms): 4,801 to 4,874 s each on 4 vCPUs (Intel Xeon).", "r²SCAN+rVV10 relaxation in VASP, 6 runs (145 to 146 atoms): 405 to 1,165 s each on 16 vCPUs (AMD EPYC).", "r²SCAN response to a field in VASP, 2 runs (145 atoms): 696 to 1,227 s each on 16 vCPUs (AMD EPYC).", "r²SCAN+rVV10 force constants in VASP, 2 runs (145 atoms): 486 to 508 s each on 16 vCPUs (AMD EPYC, Intel Xeon).", "r²SCAN+rVV10 elastic constants in VASP, 6 runs (145 to 146 atoms): 498 to 914 s each on 16 vCPUs (AMD EPYC, Intel Xeon).", "HSE06 levels in VASP, 4 runs (145 to 146 atoms): 64 to 90 s each on 16 vCPUs (AMD EPYC, Intel Xeon).", "r²SCAN optical spectrum in VASP, 4 runs (145 to 146 atoms): 202 to 417 s each on 16 vCPUs (AMD EPYC, Intel Xeon).", "r²SCAN response to a field in VASP, with no result, 2 runs: 47 to 49 s each on 16 vCPUs (AMD EPYC)."]}